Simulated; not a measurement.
{"formula": "BaAu2ZnAl", "space_group": "I-4m2", "property": "Bader charges", "method": {"name": "r²SCAN, with Bader's analysis of the density", "program": "our DFT code", "known_error": "In our tests on over 100 crystals, our DFT code's and VASP's mean charges of an element differed by 0.01 e in the median, and by about 0.3 e at most, in perchlorates, where our DFT code's match a calculation with all the electrons."}, "notes": ["A Bader charge is not an oxidation state: in a salt it's usually smaller, and in an alloy it also counts how the atoms share the space.", "Our own script averages the atoms' charges, and gives any maximum of the density on a bond between two like atoms of a non-metal or metalloid to those atoms.", "Electrons between the atoms, as in an electride, count as an atom's unless the density has a maximum there.", "The values leave out spin–orbit coupling."], "values": {"mean_charges_e": {"Ba": 1.32, "Au": -1.56, "Zn": 0.33, "Al": 1.48}, "mean_basin_volumes_Å3": {"Ba": 26.1, "Au": 31.3, "Zn": 15.7, "Al": 10.9}}, "structure": {"cell": {"a": 4.479, "c": 11.494}, "sites": [["Ba", "2a", 0, 0, 0], ["Au", "4e", 0, 0, 0.3674], ["Zn", "2c", 0, 0.5, 0.25], ["Al", "2d", 0, 0.5, 0.75]], "relaxed_in": "r²SCAN", "starting_structure": "a calculated one from the Alexandria database"}, "ground_state": {"method": "r²SCAN", "program": "our DFT code", "energy_above_hull_meV_per_atom": 28, "magnetic_order": "none"}, "run_times": {"this_property": ["Our DFT code, r²SCAN single point with Bader charges (5 atoms, 864 k-points): 18 s on 4 vCPUs (AMD EPYC)."]}}